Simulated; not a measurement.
{"formula": "ZnSe", "space_group": "F-43m", "property": "point defect", "of": {"defect": "La on Zn's site"}, "method": {"name": "DD-RSH-CAM supercell at one k-point, with the atoms relaxed from where r²SCAN left them after a search in PBEsol, and corrected for its size, with r²SCAN's changes of energy in a larger supercell of 128 atoms", "program": "VASP 6.6.1, with our DFT code for the band gap and the permittivities, and pydefect 0.10.1 for the correction", "known_error": "Seventeen donors' levels were 0.19 eV from measured ones on average, but the six deeper than 0.1 eV were 0.4 off and the worst 1.7; those tests had no larger supercell and no relaxation in the hybrid. This method failed a later check on impurities of many sorts, though it would have passed without the cases in Ge. It missed 6 of 24 measured levels, and we allowed at most a fifth. With each missed one put at a band edge, it was off by 19% of the gap on average, and a guess of mid-gap by 28%. That leaves out 82 more, which it hadn't settled or hadn't been run for. Of the 17 in hosts other than Ge it missed 3, and was off by 14%, against that guess's 25%."}, "notes": ["Charges from +1 to −1 were calculated, in a supercell of 54 atoms whose images lie 12.0 Å apart. There, at one mean-value k-point, away from Γ, VASP relaxed twelve defect structures with PBEsol, and then, with r²SCAN, the best at each charge that the defect held. A relaxation stops, often at its first step in the second functional, once it is predicted to gain under 4 meV more in the first or 8 meV in the second, and that gain is counted. One that runs out of steps may have up to 50 meV left. The size correction (after Kumagai and Oba) uses a static permittivity of 9.5.", "Only the nearest neighbours are listed, so longer bonds may be left out.", "A shallow level's depth isn't the hybrid's own, since the model takes its mass and permittivity from the study in r²SCAN.", "The remaining notes are on the crystal's structure and ground state.", "The gap in r²SCAN is typically 20 to 30% too narrow, by our tests."], "values": {"host_band_gap_eV": 3.06, "stable_charges": [1, 0], "transition_levels": [{"charges": "+1/0", "above_valence_band_eV": 3.04, "below_conduction_band_eV": 0.02, "kind": "shallow donor"}]}, "structure": {"cell": {"a": 5.666}, "sites": [["Zn", "4a", 0, 0, 0], ["Se", "4c", 0.25, 0.25, 0.25]], "relaxed_in": "r²SCAN", "starting_structure": "a measured one from the Crystallography Open Database"}, "ground_state": {"method": "r²SCAN", "program": "our DFT code", "energy_above_hull_meV_per_atom": 0, "magnetic_order": "none"}, "notes_on_the_results": {"notes": ["VASP then relaxed the perfect cell and three of the defect's structures in DD-RSH-CAM, on the same lattice. The perfect cell's atoms hardly moved. The valence-band top is the perfect cell's highest level, moved by r²SCAN's step from its k-point to the true top, and the gap of 3.1 eV is DD-RSH-CAM's by our DFT code. DD-RSH-CAM's share of exact exchange falls from 100% at short range to 16% at long range, which is the inverse of the crystal's electronic permittivity, and is half way between at 0.4 Å.", "With r²SCAN, VASP also relaxed the states that are stable or nearly so in a larger supercell, of 128 atoms whose images lie 16.0 Å apart, and corrected them likewise. That changed their energies by −0.01 eV at +1. DD-RSH-CAM wasn't run in that cell, and its energies at those charges are given the same changes.", "As the Fermi level rises through the gap, the defect's charge goes from +1 to 0. (+1/0) is shallow: no deeper state of its electron was found, and a hydrogen-like model with a calculated band mass of 0.14 free-electron masses binds it by roughly 0.021 eV. No negative state was found to be stable in the gap (though the crossing (+1/−1) lies only 0.44 eV inside the conduction band).", "Counting from the valence-band top, the study from r²SCAN's energies, in HSE06's gap of 2.4 eV, has (+1/0) shallow, about 0.021 eV from the conduction-band bottom by a hydrogen-like model.", "At a charge of +1, it has 4 Se at 2.78 to 3.04 Å, where Zn had 4 Se at 2.45 Å, and lies 1.0 Å off the site.", "The defect's own relaxation in DD-RSH-CAM gained 0.02 eV at +1, 0.14 eV at 0 and 0.04 eV at −1.", "Where La has a partly filled d or f shell, its levels are less sure, since its starting structures and spins come from semilocal functionals, and a hybrid too can misplace such a shell. At a charge of −1 the extra electrons spread widely from each of the search's usual starting structures that settled in PBEsol, whose conduction band lies too low. So four distorted starting structures were relaxed again at a k-point where that band lies 0.85 eV higher. The lowest structure that kept those electrons localised was relaxed in r²SCAN at the usual k-point, and kept them there too.", "The functionals r²SCAN, HSE06 and DD-RSH-CAM agree that this defect can turn positive (a donor level), and that it is stable at a charge of +1 and 0. A level counts here however deep it is, and needn't dope the crystal. The one level that can be compared is (+1/0): r²SCAN, HSE06 and DD-RSH-CAM make it shallow by the same hydrogen-like model, and differ by under 1% of the gap. These results aren't independent: each hybrid starts from r²SCAN's structures and spins and tries no other charge, and r²SCAN takes HSE06's band edges.", "Across a series of dopants on Zn's site in this crystal, r²SCAN, HSE06 and DD-RSH-CAM mostly agree on the trend of the levels that all three give as values. Among 9 dopants, 42 pairs of those levels have the same charges and lie at least 5% of the gap apart in some functional, and all three put 40 of these pairs in the same order. That leaves out any level that one of them doesn't settle, on which they may agree less. On whether a dopant can turn positive, negative, both or neither anywhere in the gap, they agree for 8 of the 11 whose stable charges all three give."]}, "run_times": {"this_property": ["Our DFT code, r²SCAN DFPT permittivity and Born charges with their ground state (2 atoms, 7×7×7 k-mesh, 10×10×10 k-mesh for the density and further k-points of its own for the field's response): 10 s on 4 vCPUs (Intel Xeon).", "Our DFT code, RPA@r²SCAN dielectric matrix at one q-point with its ground state (2 atoms, 2×2×2 k-mesh, 408 empty bands, 150 eV screening cutoff): 2 s on 4 vCPUs (AMD EPYC).", "Our DFT code, DD-RSH-CAM single point (2 atoms, 6×6×6 k-mesh): 6 s on 16 vCPUs (AMD EPYC).", "Our DFT code, r²SCAN single point (2 atoms, 6×6×6 k-mesh): 4 s on 4 vCPUs (Intel Xeon).", "Our DFT code, HSE06 single point (2 atoms, 6×6×6 k-mesh): 4 s on 16 vCPUs (Intel Xeon).", "Our DFT code, r²SCAN single point with band energies (2 atoms, 7×7×7 k-mesh, bands at 4 k-points): 4 s on 4 vCPUs (Intel Xeon).", "Our DFT code, r²SCAN DFPT Γ-point phonons, permittivity and Born charges with their ground state (2 atoms, 7×7×7 k-mesh, 10×10×10 k-mesh for the density and further k-points of its own for the field's response): 21 s on 4 vCPUs (Intel Xeon).", "pydefect, finite-size charge corrections, 18 runs: 2 to 3 s each on 4 vCPUs (AMD EPYC), summing to 40 s.", "Its runs, timed or not, include those on the perfect crystal, and the semilocal search for the defect's structures."]}}